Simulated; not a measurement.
{"material": "P6₃/mcm Zr₅Ge₃(10-11) on P2₁/m MoTe₂(001)", "family": "joints between two conductors", "design": {"substrate": "MoTe2 P2_1/m", "film": "Zr5Ge3", "fit": 1}, "method": "One abrupt interface between two stoichiometric slabs in vacuum, at 0 K, with the film strained to the substrate. Indices are on the axes of each space group's standard setting. Each crystal was relaxed beforehand in r²SCAN+rVV10 in VASP. The learned potential PET-MAD ranked its faces and endings, and with D3 chose the arrangement, and but for magnetic metals and some other magnets set the film's thinning and inner displacements and each slab's far face, which DFT holds as they are. r²SCAN+rVV10 in our DFT code (PAW, 480 eV, dipole correction) relaxed up to 6 Å on each side of the interface, and the same atoms of each slab alone, for up to three pairs of endings. The values are those of the pair with the highest work of separation less the cost of its two cuts, which is the potential's less what the bare slabs gain in DFT.", "check_against_measurements": {"summary": "The works were compared with published values for 30 pairs. The 6 pairs of solid elements, whose values rest on estimated surface energies, were 0.27 J/m² off (root mean square), but the 24 of a metal on a carbide, nitride or boride, mostly measured as liquid drops and then raised by 28% (the median by which the solid metals' calculated surface energies exceed their liquids' measured surface tensions), were 1.3 J/m² too high on average, and their differences hardly beat predicting none (1.15 against 1.26 J/m²). The work functions of 41 faces, nearly all of elements, were 0.31 eV off, and 0.11 eV too low on average. Works between other compounds, and the distance, are unchecked. About a fifth of the library was added after this comparison: most of its magnets, ordered alloys and semimetals, every crystal of over 24 atoms, and those with Pr, Nd or a noble gas.", "properties": {"work of separation": {"bar": "missed, with an error in a change of 1.18 J/m², against a bar of 0.45 and 1.44 for predicting no change", "least_change_taken_as_resolved": "1.45 J/m²"}, "contact potential": {"bar": "missed, with an error in a change of 0.41 eV, against a bar of 0.30 and 0.82 for predicting no change", "least_change_taken_as_resolved": "0.45 eV"}}}, "warnings": ["Nothing tests how far the two crystals would react in time, or whether this interface could be grown. Other faces, endings or oxygen contents can give very different values."], "caution": "Some of these results are doubtful; see the notes after them.", "substrate": {"formula": "MoTe2", "space_group": "P2_1/m", "lattice_lengths_A": [6.331, 3.497, 14.167], "face": "(001)", "cells_in_the_ending": 1, "outer_planes_before_relaxing": "Te, Te at 0.6 Å, Mo₂ at 2.1 Å", "on_the_relaxed_bare_face": "each element's outermost atom lies at a depth of 0.0 Å for Te and 1.9 Å for Mo", "bare_work_function_eV": 4.76}, "film": {"formula": "Zr5Ge3", "space_group": "P6_3/mcm", "lattice_lengths_A": [8.062, 8.062, 5.594], "face": "(10-11)", "cells_in_the_ending": 1, "outer_planes_before_relaxing": "Zr₂, ZrGe at 0.7 Å, ZrGe at 1.1 Å, ZrGe at 1.5 Å", "on_the_relaxed_bare_face": "each element's outermost atom lies at a depth of 0.0 Å for Zr and 0.4 Å for Ge", "note": "The lattice lengths are the unstrained crystal's, and the bare levels the strained film's.", "bare_work_function_eV": 3.28}, "fit": "2 cells of Zr₅Ge₃(10-11) on 6 of MoTe₂(001), with [11-2-3] along [1-20], in 132.8 Å² and 168 atoms; the film is strained by −3.2% and −4.9% in the plane and +3.8% along its normal", "values": {"work_of_separation_J_per_m2": 1.58, "shortest_distance_across_A": 2.82, "contact_potential_eV": -1.48}, "standard_errors": {"contact_potential_eV": 0.01}, "definitions": {"work_of_separation_J_per_m2": "The energy to part the interface into two relaxed slabs, with the film still strained.", "shortest_distance_across_A": "The shortest distance between an atom of the substrate and one of the film.", "contact_potential_eV": "The film's work function less the substrate's, on the bare faces that join.", "standard_errors": "Rough allowances for tied endings, a field in a slab, charge in r²SCAN's bands or a semimetal's gap on the k-mesh. They aren't statistical, and leave out the method's own error."}, "search": ["the learned potential PET-MAD, with D3's dispersion, relaxed 96 placings of 6 pairs of endings, and has a work of separation of 1.74 J/m² for this one", "MoTe₂ ends, before relaxing and in one cell of its face, in Te, Te at 0.6 Å, Mo₂ at 2.1 Å", "Zr₅Ge₃ ends, before relaxing and in one cell of its face, in Zr₂, ZrGe at 0.7 Å, ZrGe at 1.1 Å, ZrGe at 1.5 Å"], "other_endings": ["in the same DFT with MoTe₂ ending in another arrangement of the same planes, which ranks 0.00 J/m² behind: contact potential −1.49 eV and work of separation 1.57 J/m², with a bare work function of 4.77 eV for MoTe₂ and Zr–Te nearest across (its joined cell's furthest atom, of Te, moved 1.00 Å)", "in the same DFT with Zr₅Ge₃ ending in Zr, ZrGe at 0.6 Å, ZrGe at 1.1 Å, ZrGe at 1.5 Å (the cut goes through a plane of Zr₂, and leaves it partly filled, with Zr), which ranks 0.24 J/m² behind: contact potential −1.37 eV and work of separation 1.32 J/m², with a bare work function of 3.39 eV for Zr₅Ge₃ and Zr–Te nearest across (its joined cell's furthest atom, of Te, moved 0.54 Å)", "another pair of endings ties with the first, in this ranking or in the potential's alone, so its values could have come first"], "bonding": "shortest distance across 2.82 Å (Zr–Te, the film's atom first); contacts within 1.17 times their covalent radii and 0.7 Å of both atoms' shortest: Zr–Te 14.3 per nm² at 2.82–3.46 Å", "structure": {"cell_A": [[6.995, 6.331, 0.0], [-6.995, 12.662, 0.0], [0.0, 0.0, 40.32]], "symbols": "Te Te Mo Mo Te Te Te Te Mo Mo Te Te Te Te Mo Mo Te Te Te Te Mo Mo Te Te Te Te Mo Mo Te Te Te Te Mo Mo Te Te Te Te Mo Mo Te Te Te Te Mo Mo Te Te Te Te Mo Mo Te Te Te Te Mo Mo Te Te Te Te Mo Mo Te Te Te Te Mo Mo Te Te Ge Zr Zr Ge Zr Ge Zr Zr Ge Zr Zr Ge Zr Ge Zr Zr Ge Zr Zr Ge Zr Ge Zr Zr Ge Zr Zr Ge Zr Ge Zr Zr Ge Zr Zr Ge Zr Ge Zr Zr Ge Zr Zr Ge Zr Ge Zr Zr Ge Zr Zr Ge Zr Ge Zr Zr Ge Zr Zr Ge Zr Ge Zr Zr Ge Zr Zr Ge Zr Ge Zr Zr Ge Zr Zr Ge Zr Ge Zr Zr Ge Zr Zr Ge Zr Ge Zr Zr Ge Zr Zr Ge Zr Ge Zr Zr", "substrate_atoms": 72, "positions_from_the_learned_potential_A": [[-2.62, 11.37, 7.38], [-0.87, 8.23, 7.95], [-0.87, 10.71, 9.33], [-2.62, 6.66, 9.53], [-2.62, 9.13, 10.88], [-0.87, 12.33, 11.48], [-0.78, 9.75, 14.52], [-2.67, 12.96, 14.91], [-2.83, 10.43, 16.16], [-0.59, 8.09, 16.62], [-0.91, 11.87, 17.61], [-2.78, 8.77, 18.15], [4.38, 5.04, 7.38], [-0.87, 14.56, 7.95], [-0.87, 17.04, 9.33], [-2.62, 12.99, 9.53], [-2.62, 15.46, 10.88], [6.12, 6.0, 11.48], [-0.91, 16.11, 14.38], [4.41, 6.71, 15.05], [4.34, 4.15, 16.36], [-0.76, 14.41, 16.42], [-0.7, 18.35, 17.61], [-2.6, 15.04, 18.36], [0.88, 5.04, 7.38], [-4.37, 14.56, 7.95], [2.63, 4.38, 9.33], [-6.12, 12.99, 9.53], [0.88, 2.8, 10.88], [2.62, 6.0, 11.48], [2.64, 3.48, 14.4], [0.89, 6.6, 14.89], [1.09, 4.19, 16.46], [-4.48, 14.44, 16.48], [2.71, 5.68, 18.05], [0.99, 2.48, 18.59], [0.88, 11.37, 7.38], [2.63, 8.23, 7.95], [2.63, 10.71, 9.33], [0.87, 6.66, 9.53], [0.88, 9.13, 10.88], [2.62, 12.33, 11.48], [2.72, 9.73, 14.43], [0.84, 12.84, 14.8], [1.12, 10.48, 16.42], [2.42, 8.07, 16.53], [2.55, 12.06, 18.1], [0.99, 8.93, 18.68], [-6.12, 11.37, 7.38], [-4.37, 8.23, 7.95], [-4.37, 10.71, 9.33], [0.87, 12.99, 9.53], [0.88, 15.46, 10.88], [-4.37, 12.33, 11.48], [-4.39, 9.61, 14.2], [-6.03, 12.94, 14.78], [1.0, 16.72, 16.2], [2.3, 14.38, 16.43], [-4.38, 11.93, 17.82], [0.79, 15.17, 18.56], [-2.62, 5.04, 7.38], [-0.87, 1.9, 7.95], [-0.87, 4.38, 9.33], [4.37, 6.66, 9.53], [4.37, 9.13, 10.88], [-0.87, 6.0, 11.48], [-0.85, 3.65, 14.59], [-2.62, 6.67, 15.17], [4.23, 10.52, 16.49], [-0.52, 1.81, 16.45], [-0.79, 5.62, 18.08], [4.48, 8.52, 18.2], [-1.64, 10.48, 32.8], [-2.02, 13.22, 32.94], [0.75, 14.66, 32.31], [-1.68, 6.38, 32.41], [0.13, 18.0, 32.34], [-4.65, 13.23, 32.05], [0.4, 2.25, 31.36], [-3.09, 8.46, 31.37], [-5.08, 10.14, 30.68], [-2.83, 11.74, 30.66], [-3.54, 14.94, 30.23], [-1.0, 4.28, 30.26], [-0.66, 16.52, 29.86], [5.91, 6.58, 29.9], [-5.53, 12.54, 29.24], [1.4, 14.09, 29.06], [-3.03, 7.44, 28.45], [-3.4, 10.18, 28.39], [-0.57, 2.23, 28.03], [-3.15, 12.9, 28.01], [-1.32, 14.93, 27.63], [0.97, 16.47, 27.54], [6.02, 5.51, 26.95], [-4.47, 14.92, 26.79], [0.57, 3.96, 26.21], [-4.13, 8.67, 26.11], [-4.89, 11.84, 25.73], [-2.31, 10.69, 25.75], [-2.04, 13.41, 25.37], [-2.41, 6.69, 25.3], [0.15, 15.81, 24.73], [0.07, 1.54, 24.56], [-4.39, 13.83, 23.87], [2.21, 3.93, 23.91], [-1.88, 8.73, 23.49], [-4.47, 9.83, 23.47], [-2.64, 11.82, 23.1], [-0.38, 3.91, 23.04], [-2.33, 15.14, 22.5], [-5.9, 11.88, 22.35], [6.09, 7.13, 21.38], [1.38, 2.41, 21.48], [0.78, 15.27, 21.44], [-3.67, 7.78, 21.4], [-3.52, 10.44, 20.5], [-3.82, 13.14, 20.99], [-1.26, 3.64, 20.29], [-1.22, 7.75, 20.19], [5.35, 7.31, 32.8], [-2.02, 3.72, 32.94], [0.75, 5.17, 32.31], [-1.68, 15.88, 32.41], [0.13, 8.5, 32.34], [2.34, 10.07, 32.05], [0.4, 11.75, 31.36], [3.91, 5.3, 31.37], [1.91, 6.98, 30.68], [4.16, 8.57, 30.66], [3.45, 11.77, 30.23], [-1.0, 13.78, 30.26], [-0.66, 7.02, 29.86], [-1.08, 9.74, 29.9], [1.47, 9.37, 29.24], [1.4, 4.59, 29.06], [3.96, 4.28, 28.45], [3.59, 7.01, 28.39], [-0.57, 11.73, 28.03], [3.84, 9.73, 28.01], [-1.32, 5.44, 27.63], [0.97, 6.98, 27.54], [-0.98, 8.68, 26.95], [2.52, 11.76, 26.79], [0.57, 13.46, 26.21], [2.86, 5.5, 26.11], [2.11, 8.68, 25.73], [4.68, 7.52, 25.75], [-2.06, 3.93, 25.37], [-2.41, 16.16, 25.31], [0.15, 6.32, 24.72], [0.07, 11.02, 24.5], [2.61, 10.64, 23.8], [2.22, 13.4, 23.87], [5.07, 5.51, 23.5], [2.5, 6.67, 23.43], [4.41, 8.61, 23.1], [-0.35, 13.34, 22.95], [-2.32, 5.69, 22.5], [1.12, 8.72, 22.24], [-0.85, 10.46, 21.42], [1.53, 12.0, 21.22], [0.75, 5.7, 21.39], [3.26, 4.5, 21.4], [3.44, 7.16, 20.55], [3.22, 9.97, 21.07], [-1.26, 13.12, 20.2], [-1.36, 17.24, 20.14]], "relaxed_positions_A": [[-2.62, 11.37, 7.38], [-0.87, 8.23, 7.95], [-0.87, 10.71, 9.33], [-2.62, 6.66, 9.53], [-2.62, 9.13, 10.88], [-0.87, 12.33, 11.48], [-0.85, 9.62, 14.46], [-2.65, 12.93, 15.05], [-2.7, 10.36, 16.29], [-0.66, 8.07, 16.65], [-0.92, 11.9, 17.85], [-2.76, 8.76, 18.34], [4.38, 5.04, 7.38], [-0.87, 14.56, 7.95], [-0.87, 17.04, 9.33], [-2.62, 12.99, 9.53], [-2.62, 15.46, 10.88], [6.12, 6.0, 11.48], [-0.9, 16.02, 14.46], [4.43, 6.63, 15.18], [4.52, 4.06, 16.5], [-0.78, 14.38, 16.6], [-0.73, 18.32, 17.88], [-2.61, 14.97, 18.54], [0.88, 5.04, 7.38], [-4.37, 14.56, 7.95], [2.63, 4.38, 9.33], [-6.12, 12.99, 9.53], [0.88, 2.8, 10.88], [2.62, 6.0, 11.48], [2.66, 3.46, 14.61], [0.9, 6.5, 15.07], [0.98, 4.06, 16.6], [-4.49, 14.4, 16.66], [2.67, 5.65, 18.14], [0.95, 2.44, 18.77], [0.88, 11.37, 7.38], [2.63, 8.23, 7.95], [2.63, 10.71, 9.33], [0.87, 6.66, 9.53], [0.88, 9.13, 10.88], [2.62, 12.33, 11.48], [2.63, 9.68, 14.53], [0.82, 12.8, 14.96], [0.86, 10.34, 16.45], [2.48, 8.06, 16.68], [2.46, 11.97, 18.12], [0.91, 8.83, 18.72], [-6.12, 11.37, 7.38], [-4.37, 8.23, 7.95], [-4.37, 10.71, 9.33], [0.87, 12.99, 9.53], [0.88, 15.46, 10.88], [-4.37, 12.33, 11.48], [-4.43, 9.62, 14.4], [-6.07, 12.87, 14.97], [0.88, 16.67, 16.38], [2.32, 14.36, 16.6], [-4.38, 11.85, 17.93], [0.82, 15.12, 18.75], [-2.62, 5.04, 7.38], [-0.87, 1.9, 7.95], [-0.87, 4.38, 9.33], [4.37, 6.66, 9.53], [4.37, 9.13, 10.88], [-0.87, 6.0, 11.48], [-0.88, 3.53, 14.69], [-2.68, 6.59, 15.25], [4.18, 10.41, 16.58], [-0.57, 1.76, 16.65], [-0.87, 5.56, 18.21], [4.47, 8.54, 18.42], [-1.66, 10.45, 33.04], [-2.03, 13.19, 33.18], [0.74, 14.64, 32.55], [-1.69, 6.36, 32.65], [0.12, 17.97, 32.57], [-4.66, 13.21, 32.28], [0.38, 2.23, 31.6], [-3.1, 8.44, 31.61], [-5.09, 10.11, 30.92], [-2.85, 11.71, 30.89], [-3.56, 14.91, 30.47], [-1.02, 4.26, 30.5], [-0.68, 16.49, 30.09], [5.9, 6.55, 30.14], [-5.54, 12.51, 29.47], [1.38, 14.06, 29.3], [-3.04, 7.42, 28.69], [-3.41, 10.15, 28.62], [-0.58, 2.21, 28.27], [-3.17, 12.87, 28.24], [-1.34, 14.91, 27.87], [0.96, 16.45, 27.78], [6.0, 5.49, 27.19], [-4.49, 14.9, 27.03], [0.56, 3.93, 26.44], [-4.14, 8.64, 26.35], [-4.9, 11.82, 25.97], [-2.32, 10.66, 25.98], [-2.06, 13.38, 25.59], [-2.42, 6.66, 25.54], [0.12, 15.76, 24.92], [0.07, 1.52, 24.85], [-4.41, 13.79, 24.08], [2.21, 3.89, 24.14], [-1.92, 8.69, 23.72], [-4.49, 9.8, 23.69], [-2.66, 11.77, 23.32], [-0.39, 3.88, 23.32], [-2.35, 15.1, 22.74], [-5.95, 11.86, 22.61], [6.05, 7.05, 21.54], [1.31, 2.36, 21.71], [0.81, 15.19, 21.63], [-3.66, 7.73, 21.57], [-3.52, 10.41, 20.7], [-3.86, 13.11, 21.22], [-1.29, 3.71, 20.52], [-1.18, 7.62, 20.39], [5.34, 7.29, 33.04], [-2.03, 3.7, 33.18], [0.74, 5.14, 32.55], [-1.69, 15.85, 32.65], [0.12, 8.48, 32.57], [2.33, 10.04, 32.28], [0.38, 11.72, 31.6], [3.89, 5.27, 31.61], [1.9, 6.95, 30.92], [4.15, 8.55, 30.89], [3.44, 11.74, 30.47], [-1.02, 13.75, 30.5], [-0.68, 7.0, 30.09], [-1.09, 9.72, 30.14], [1.45, 9.35, 29.47], [1.38, 4.57, 29.3], [3.95, 4.25, 28.69], [3.58, 6.99, 28.62], [-0.58, 11.7, 28.27], [3.83, 9.71, 28.24], [-1.34, 5.41, 27.87], [0.96, 6.95, 27.78], [-0.99, 8.65, 27.19], [2.51, 11.73, 27.03], [0.56, 13.43, 26.44], [2.85, 5.47, 26.35], [2.09, 8.65, 25.97], [4.67, 7.5, 25.98], [-2.08, 3.9, 25.6], [-2.42, 16.14, 25.56], [0.13, 6.28, 24.95], [0.07, 11.01, 24.78], [2.59, 10.59, 24.02], [2.21, 13.36, 24.09], [5.04, 5.49, 23.75], [2.51, 6.65, 23.72], [4.43, 8.56, 23.3], [-0.37, 13.32, 23.21], [-2.33, 5.65, 22.72], [1.08, 8.66, 22.54], [-0.85, 10.4, 21.65], [1.53, 11.95, 21.44], [0.77, 5.69, 21.7], [3.25, 4.44, 21.59], [3.4, 7.06, 20.73], [3.18, 9.88, 21.29], [-1.27, 13.09, 20.45], [-1.31, 17.14, 20.42]], "largest_force_eV_per_A": 0.076}, "notes_on_the_results": {"warnings": ["MoTe₂ has few states at its Fermi level, which its faces, strain or doping can therefore move, and it's calculated without spin–orbit coupling."]}, "run_times": ["structure search with the learned potential PET-MAD and D3 (168 atoms): 467 s on 16 vCPUs (AMD EPYC).", "r²SCAN+rVV10 relaxation of a slab in our DFT code, 7 runs (72 to 168 atoms): 69 to 1,587 s each on 16 vCPUs (AMD EPYC, Intel Xeon).", "r²SCAN+rVV10 single point of a slab in our DFT code, 3 runs (168 atoms): 298 to 513 s each on 60 vCPUs (AMD EPYC, Intel Xeon).", "r²SCAN+rVV10 single point of a slab in our DFT code, 4 runs (72 to 96 atoms): 92 to 249 s each on 16 vCPUs (AMD EPYC, Intel Xeon)."]}